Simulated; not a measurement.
{"formula": "CaUBr6", "space_group": "C2/c", "property": "magnetic ground state among collinear orders", "method": {"name": "r²SCAN+rVV10", "program": "dft", "known_error": "On compounds of Ce, Yb and the actinides in our tests, it told rightly whether a magnet has a net moment or is an antiferromagnet in 29 of 41, and gave moments to 30 of 43 that have no magnetic order. Its competing phases and elements may have used any of our builds. Put on one zero, their energies agreed within 0.13 meV per atom in nine of ten, but about one magnetic run in fifty ended in another state."}, "notes": ["The moments are spins alone, and a site's is that within a sphere whose radius is about 0.4 of its atom's shortest bond.", "The values with spin–orbit coupling rest on a further run, with no atom moved and the spins started along c. All the others leave it out. A small change in an actinide's spin doesn't show that the coupling matters little.", "A partly filled 5f shell has several states in r²SCAN, and a calculation can end in one that is up to 0.1 eV per atom above the lowest, with another gap and another ranking of the magnetic orders.", "The moments on uranium are the spins alone, without the orbital moment, which opposes the spin and is usually as large or larger. The real moments on uranium, and their order, may be quite different, or they may vanish.", "r²SCAN puts the filled 5f levels of uranium too high and the empty ones too low, so the real gap may be much wider than r²SCAN's, as it was by 1.5 to 2 eV in our tests of three dioxides.", "With spin–orbit coupling a gap in r²SCAN+rVV10 is usually too narrow, so it needn't be nearer the real one than the gap without."], "caution": "Some of these results are doubtful; see the notes after them.", "values": {"magnetic_order": "ferromagnetic", "kind_of_order_is_decided_in_this_method": false, "net_moment_μB_per_formula_unit": 2.0, "magnetisation_T": 0.082, "site_moments_μB": {"U": 1.95}, "with_spin_orbit": {"sizes_of_spin_moments_μB": {"U": 1.82}, "net_spin_moment_μB_per_formula_unit": 1.9}, "without_it_on_the_same_k_points": {"sizes_of_spin_moments_μB": {"U": 1.95}, "net_spin_moment_μB_per_formula_unit": 2.0}, "list_of_orders": [{"order": "parallel spins", "energy_meV_per_magnetic_atom": 0}, {"order": "spins opposed in half of the U–U pairs at 6.80 Å and none at 7.16 Å", "energy_meV_per_magnetic_atom": 0.1}, {"order": "spins opposed in all of the U–U pairs at 6.80 Å and all at 7.16 Å", "energy_meV_per_magnetic_atom": 0.1}, {"order": "spins opposed in all of the U–U pairs at 6.80 Å and half at 7.16 Å", "energy_meV_per_magnetic_atom": 0.1}]}, "structure": {"cell": {"a": 7.174, "b": 12.389, "c": 12.951, "beta": 100.66}, "sites": [["Ca", "4e", 0, 0.0835, 0.25], ["U", "4e", 0, 0.4165, 0.25], ["Br", "8f", 0.1067, 0.2556, 0.1222], ["Br", "8f", 0.1233, 0.425, 0.6259], ["Br", "8f", 0.1393, 0.0791, 0.6242]], "relaxed_in": "r²SCAN+rVV10", "starting_structure": "a guess, made by putting other elements into another crystal's structure, and relaxing or resizing it with learned potentials"}, "ground_state": {"method": "r²SCAN+rVV10", "program": "dft", "energy_above_hull_meV_per_atom": 13}, "notes_on_the_results": {"notes": ["By their coarse meshes of k-points, the list's energies can be several meV off.", "The lowest orders that were compared lie within 1 meV per magnetic atom of each other, so in this method the crystal would order only below about 10 K, if at all, unless other pairs of spins couple more strongly.", "The magnetic order is undecided, since the lowest states are too close to rank with confidence. One of them has opposed spins and no net moment, and the values are for another.", "This is the lowest state found from 15 collinear starts. The list's distances and energies, per U, are from rougher runs with fewer k-points, on the structure relaxed from parallel spins. In the rougher runs, an opposed order at +0.2 meV per U has a gap in r²SCAN+rVV10 that is 0.05 eV wider than parallel spins'. The list leaves out further states, from +0.1 up."]}}